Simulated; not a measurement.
{"formula": "SrUO4", "space_group": "R-3m", "property": "Seebeck coefficient against doping and temperature", "of": {"carriers": "electrons"}, "method": {"name": "Boltzmann equation at a constant relaxation time, on r²SCAN's bands with spin–orbit coupling", "program": "The DFT code and BoltzTraP2 26.3.1", "known_error": "In our only tests with gaps over 1 eV in r²SCAN, on three oxides and TiCoSb, whose gaps reach 2.2 eV, it fell short of all 14 measured coefficients, typically by a third."}, "notes": ["BoltzTraP2 interpolated the bands from 145 k-points that symmetry leaves distinct, and misses further points near the edges by about 1 meV.", "Each mass is that of one parabolic band with as many electrons and the same conductivity or Seebeck coefficient.", "While one sign of carrier conducts, the coefficient depends on how the relaxation time changes with energy, and not on its length. The second set of values has scattering in proportion to the density of states, which in doped crystals missed measurements by more, nearly always falling short, and sometimes had the wrong sign.", "Doping only moves the Fermi level in the static crystal's bands, which is crude at 10²¹ per cm³. Phonon drag and polarons are left out, and whether the crystal can be so doped or so heated isn't calculated.", "The remaining notes are on the crystal's structure and ground state.", "Where empty 5f levels set the gap, that in r²SCAN can be far narrower than a hybrid functional's, and we haven't tested it against measurement.", "With spin–orbit coupling a gap in r²SCAN is usually too narrow, so it needn't be nearer the real one than the gap without."], "caution": "Some of these results are doubtful; see the notes after them.", "structure": {"cell": {"a": 3.921, "c": 18.556}, "sites": [["Sr", "3a", 0, 0, 0], ["U", "3b", 0, 0, 0.5], ["O", "6c", 0, 0, 0.1402], ["O", "6c", 0, 0, 0.3938]], "relaxed_in": "r²SCAN", "starting_structure": "a calculated one from the Materials Project"}, "values": {"net_doping_per_cm3": [1e+18, 1e+19, 1e+20, 1e+21], "seebeck_coefficient_microvolt_per_K": {"300 K": [-814, -616, -418, -220], "600 K": [-858, -659, -461, -261], "900 K": [-874, -675, -476, -276]}, "seebeck_coefficient_with_scattering_by_density_of_states_microvolt_per_K": {"300 K": [-790, -591, -394, -202], "600 K": [-876, -678, -480, -284], "900 K": [-903, -704, -506, -307]}, "seebeck_coefficient_by_axis_microvolt_per_K": {"a": {"300 K": [-815, -617, -418, -221], "600 K": [-858, -660, -461, -262], "900 K": [-874, -675, -477, -276]}, "c": {"300 K": [-732, -534, -336, -136], "600 K": [-788, -590, -391, -191], "900 K": [-825, -626, -428, -229]}}, "conductivity_over_relaxation_time_1e18_per_ohm_m_s": {"300 K": [0.0038, 0.038, 0.38, 3.6], "600 K": [0.0027, 0.027, 0.27, 2.6], "900 K": [0.0021, 0.021, 0.21, 2.0]}, "conductivity_over_relaxation_time_by_axis_1e18_per_ohm_m_s": {"a": {"300 K": [0.0057, 0.057, 0.56, 5.4], "600 K": [0.004, 0.04, 0.4, 3.9], "900 K": [0.0031, 0.031, 0.31, 3.0]}, "c": {"300 K": [0.00013, 0.0013, 0.013, 0.1], "600 K": [5.1e-05, 0.00051, 0.0051, 0.044], "900 K": [3e-05, 0.0003, 0.003, 0.027]}}, "fermi_level_above_the_conduction_band_bottom_eV": {"300 K": [-0.19, -0.13, -0.07, -0.01], "600 K": [-0.43, -0.31, -0.19, -0.07], "900 K": [-0.68, -0.5, -0.32, -0.14]}, "conductivity_mass_in_electron_masses": {"300 K": [7.4, 7.4, 7.4, 7.7], "600 K": [10, 10, 10, 11], "900 K": [13, 13, 14, 14]}, "seebeck_mass_in_electron_masses": {"300 K": [12, 12, 12, 11], "600 K": [8.4, 8.4, 8.4, 8.0], "900 K": [6.3, 6.3, 6.3, 6.0]}, "highest_power_factor_over_relaxation_time_1e10_W_per_m_K2_s": {"300 K": 18, "600 K": 18, "900 K": 15}, "doping_at_that_power_factor_per_cm3": {"300 K": 1e+21, "600 K": 1e+21, "900 K": 1e+21}, "seebeck_coefficient_at_that_power_factor_microvolt_per_K": {"300 K": -220, "600 K": -261, "900 K": -276}, "gap_of_these_bands_eV": 2.14}, "ground_state": {"method": "r²SCAN", "program": "dft", "energy_above_hull_meV_per_atom": 0, "magnetic_order": "none"}, "notes_on_the_results": {"notes": ["The electrons are so heavy that they may hop rather than move in bands, which the calculation assumes.", "The bands have a gap of 2.14 eV, against a gap of 2.30 eV without spin–orbit coupling. r²SCAN puts empty f bands too low and filled ones too high, so these results would be unreliable if the narrow f bands of U lay near a band edge, which this calculation doesn't tell.", "Within 0.3 eV of their bottom, the conduction bands have minima at the zone-boundary point k = (0.5, 0, 0.5) (3 valleys). Here k is in the reciprocal axes of the conventional cell. Valleys with a barrier of under 15 meV between them count as one.", "The electrons are so heavy that their band is probably the f band of U, so these values are unreliable.", "The values without an axis are for grains of all orientations side by side. It can conduct under 5% as well along c as it does at best, so the coefficient there is of little use.", "The highest power factor is sought among the dopings of 10¹⁷ to 10²¹ per cm³ that give the coefficient the carriers' own sign, and leave the Fermi level within 0.5 eV of the gap. At 300, 600 and 900 K it is still rising at one of those limits."]}, "run_times": {"this_property": ["r²SCAN+SOC single point with band energies (6 atoms, 108 k-points, bands at 58 k-points): 19 s on 4 vCPUs (Intel Xeon).", "r²SCAN+SOC single point with band energies (6 atoms, 108 k-points, bands at 127 k-points): 7 s on 16 vCPUs (AMD EPYC).", "BoltzTraP2, band interpolation and Boltzmann transport (6 atoms, 8 bands, 145 irreducible k-points): 7 s on 4 vCPUs (AMD EPYC).", "BoltzTraP2, band interpolation and search for valleys (6 atoms, 8 bands, 145 irreducible k-points): 3 s on 4 vCPUs (AMD EPYC).", "Together these used 3.8 vCPU-minutes."]}}